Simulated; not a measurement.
{"material": "amorphous Ca₃₆B₃₅Al₂₉ oxide", "nominal_atomic_percent": {"Al": 12.5, "B": 15.09, "Ca": 15.52, "O": 56.9}, "how_its_cells_were_made": "The learned potential PET-MAD-S 1.6 cooled 6 melts of about 102 atoms (starting temperature 3400 to 4100 K) at 93 to 110 K/ps, with its pressure corrected to DFT's, to 45% of their starting temperature, and then to 300 K in a few ps. VASP, in r²SCAN+rVV10 without spin, then relaxed each glass's atoms and volume at 0 K. Springs kept the hot anions from pairing. So fast a quench leaves more disorder than a real glass has, and the composition may really crystallise or unmix.", "cells": 6, "density": {"method": "The volume that VASP's r²SCAN+rVV10 gave after the learned potential's quench.", "known_error": "It was 4% from the measured density (root mean square) in 45 oxide glasses and dense films.", "g_per_cm3": 2.72}, "thermal_conductivity": {"method": "Calculated by the harmonic theory of Allen and Feldman, in r²SCAN+rVV10 without spin, by our plane-wave PAW DFT code. That relaxed each cell's atoms again at its volume, to 0.003 eV/Å, and found its force constants by perturbation theory, at 500 eV and Γ. They were interpolated to 4×4×4 wavevectors, with the long-ranged forces of the Born charges. A mode's diffusivity sums its couplings to the others by the heat flux, and we gave that sum's delta function a Gaussian's standard deviation of 1.3 meV, which is four spacings of the lower half of the modes. The modes have Bose–Einstein statistics, and the structure is frozen at every temperature. Anharmonicity, the long free paths of sound waves, any electrons' heat and a film's interfaces are left out.", "known_error": "It usually reads low, and it failed its check on films. For about 55 bulk oxide glasses at room temperature, it gave a median 0.8 of the measured value, and 0.65 to 1.1 for eight in ten. About a quarter of those were measured as diffusivities, which we multiplied by our own heat capacities. For 19 oxide and nitride films the median was 0.8 too, but that range was 0.5 to 1.6, and it predicted the changes between one laboratory's films no better than assuming none. In–Zn and In–Ga–Zn oxides read 0.45 to 0.75, and no oxide of Hf or Zr could be checked. Other temperatures are nearly unchecked, and the cold values can be much lower still, as Si₃N₄'s was at 100 K.", "numerical_tests": "In tests on three to fourteen oxide cells each, other k-points, a higher cutoff or HSE06 moved the value at 300 K by under 2%. Twice the atoms moved Al₂O₃'s by 2%, and SiO₂'s by −1 ± 8%. VASP's force constants, with our own sum, agreed within 3% in two cells.", "cautions": ["Some of these results are doubtful; see the notes after them."], "at_300_k_w_per_m_k": 0.826, "its_standard_error_over_the_cells": 0.01, "by_cell_at_300_k_w_per_m_k": {"1": 0.827, "2": 0.844, "3": 0.856, "4": 0.797, "5": 0.835, "6": 0.798}, "thermal_diffusivity_at_300_k_mm2_per_s": 0.386, "by_temperature_w_per_m_k": {"100 K": 0.462, "150 K": 0.62, "200 K": 0.718, "250 K": 0.782, "300 K": 0.826, "400 K": 0.883, "500 K": 0.916, "600 K": 0.938}, "notes_on_the_results": {"cautions": ["In cells 4 and 5, some interpolated modes away from Γ are imaginary, and are left out."]}}, "minimum_thermal_conductivity": {"method": "Cahill and Pohl's formula, for comparison, with the speeds of sound from Voigt's averages of VASP's r²SCAN+rVV10 elastic constants. For those a learned potential proposed how the ions follow a strain.", "known_error": "For about 75 oxides and nitrides, the value at 300 K was a median 1.0 times the measured one, and 0.7 to 1.6 for eight in ten. Such cells' Young's moduli average about a fifth under the measured ones, so the speeds are probably a tenth low.", "longitudinal_and_transverse_speeds_km_per_s": [5.75, 3.12], "at_300_k_w_per_m_k": 1.1, "at_high_temperature_w_per_m_k": 1.2}, "thermodynamics": {"method": "Our harmonic sums over the same r²SCAN+rVV10 modes of our DFT code, at constant volume.", "known_error": "They weren't checked against measurements. They leave out anharmonicity, expansion, the glass transition and the configurational entropy.", "heat_capacity_j_per_g_k": {"100 K": 0.31, "150 K": 0.473, "200 K": 0.602, "250 K": 0.705, "300 K": 0.789, "400 K": 0.912, "500 K": 0.993, "600 K": 1.05}, "vibrational_entropy_at_300_k_j_per_k_and_mole_of_atoms": 16.1, "zero_point_energy_mev_per_atom": 94.8}, "vibrations": {"method": "Our sums over the same harmonic r²SCAN+rVV10 modes and Allen–Feldman diffusivities of our DFT code, with the cells pooled. A participation ratio is 1 where all atoms share a mode's energy equally.", "known_error": "They weren't checked against measurements. In four cells of various glasses, VASP's wavenumbers agreed within about 5 cm⁻¹ (root mean square). So small a cell describes the lowest band poorly, and overstates a localised mode's participation ratio.", "columns": ["per cent of the modes", "their mean diffusivity in mm²/s", "per cent of the conductivity at 300 K", "their mean participation ratio at Γ", "per cent of the infrared intensity at Γ, by the Born charges of every cell"], "by_wavenumber_per_cm": {"0 to 100": [5.9, 0.808, 19.1, 0.32, 0.8], "100 to 200": [15.9, 0.553, 33.9, 0.39, 3.2], "200 to 300": [16.1, 0.412, 23.8, 0.4, 6.9], "300 to 400": [12.2, 0.315, 12.4, 0.38, 8.1], "400 to 500": [7.9, 0.21, 4.6, 0.29, 5.5], "500 to 600": [6.7, 0.135, 2.1, 0.22, 5.7], "600 to 700": [7.6, 0.111, 1.6, 0.22, 6.1], "700 to 800": [8.6, 0.107, 1.4, 0.17, 9.8], "800 to 900": [4.0, 0.101, 0.5, 0.1, 6.6], "900 to 1000": [3.7, 0.04, 0.1, 0.06, 4.0], "1000 to 1100": [2.0, 0.032, 0.0, 0.06, 3.4], "1100 to 1200": [1.1, 0.079, 0.0, 0.05, 6.0], "1200 to 1300": [3.0, 0.113, 0.1, 0.06, 12.6], "1300 to 1400": [2.8, 0.111, 0.1, 0.05, 11.1], "1400 to 1500": [2.1, 0.132, 0.1, 0.04, 8.0], "1500 to 1600": [0.3, 0.162, 0.0, 0.03, 2.2]}}, "dielectric_response": {"method": "Perturbation theory in r²SCAN+rVV10 by our DFT code, on a shifted 2×2×2 mesh, with the ions' part from the harmonic modes at Γ. One soft mode can dominate that part in a cell, so these are medians over every cell.", "known_error": "These weren't themselves checked against measurements. In 356 oxide cells both constants were a median 2% above those of a method in VASP, whose static constant erred by about 25% against measured oxides. That one was 1.6 to 1.8 times too high for five of nine films with much La or Zr, and only 0.4 to 0.6 of the four highest measured constants, those of Nb₂O₅, SrTa₂O₆, LaLuO₃ and a bismuth borate.", "electronic_dielectric_constant": 2.69, "static_dielectric_constant": 8.58, "mean_born_charges_e": {"Al": 2.61, "B": 2.04, "Ca": 2.34, "O": -1.76}}, "run_times": ["r²SCAN+rVV10 relaxation, perturbation theory with a field and Allen–Feldman sums in our DFT code, 6 runs (100 to 102 atoms): 393 to 573 s each on 16 vCPUs (AMD EPYC)."]}